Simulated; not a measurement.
{"property": "binding of a point defect to a dislocation", "host": "GaAs", "host_structure": "zinc-blende", "dislocation": "Frank partial of vacancy type", "burgers_vector": "1/3⟨111⟩, 3.27 Å long", "line": "⟨110⟩", "fault_plane": "{111}", "core": "As core", "form": "a bonding that the learned potential proposed, split or spread over 10 Å", "defect": "Mg in place of Ga", "series": ["Substitutes for Ga, and its vacancy, at the Frank partial of vacancy type (As core) in GaAs, by defect", "Mg in place of Ga at the dislocations of GaAs, by dislocation"], "definition": "The defect's energy in the perfect crystal less that at its best place found at the core, each over the same cell without it, so that a positive value means attraction. The defect is defined by the atoms added and removed, and may take any shape. The main value has the Fermi level 58% of the way up each method's own gap, which is about as near to the middle as the clean cores stay neutral in both r²SCAN and HSE06, and on each side the charge that HSE06 makes stable there, among those found. The cores' own bands keep their filling.", "cell": "A periodic cell of 616 atoms, 16.0 Å long along the line, has two straight dislocations of opposite sign, joined by a ribbon of intrinsic stacking fault. Each lies 18 Å from the nearest other, and the cell was strained to cancel its mean stress, except along the line. The two cores are chemically unlike, and can carry opposite charges, which shifts each one's electrostatic potential. One dislocation takes the defect.", "method": "Plane-wave PAW DFT in our DFT code, at 0 K, with no vibrations or spin–orbit coupling. Every run has a cutoff of 330 eV (the middle of its fade, and below the program's default for many elements), with our DFT code's larger frozen core for As, and Gaussian smearing of 0.01 eV. r²SCAN relaxed the structures, at its own lattice. The values in HSE06 and a dielectric-dependent r²SCAN hybrid (8.6% exact exchange, which is 1/ε∞ in r²SCAN) are single points on those. Each supercell's energy follows our DFT code's search for lower electronic states, magnetic ones included. The reference is a perfect supercell of 576 atoms with the same length along the line. Forces are under 0.02 eV/Å, at the k-point (¼, ¼, ¼). Charged cells have Kumagai and Oba's correction, with r²SCAN's static permittivity (a mean of 13.7), and the two cells are aligned by the potential at the atoms farthest from the cores. A charge counts only where our own test finds its carriers bound to the defect, and not spread through the cell or along a core. A carrier that only a hybrid's own relaxation would trap is missed.", "search": "At the core the learned potential PET-MAD made 63 relaxations, from unlike sites and from random leaps. At each charge of the main search another learned potential relaxed 43 starts. DFT relaxed 31 structures: the lowest of those and some sites picked for their strain or bonding, and at other charges its own lowest and some with a bond opened, and some in or beside the form in which the clean core traps a pair of carriers. The perfect crystal was searched likewise, with 4 in DFT.", "known_errors": "This kind of calculation missed its small check against measurements. In Si, r²SCAN binds neutral O 44% and neutral B 90% more strongly than measured, and neutral Au 53% more weakly, though measurements average over sites. A weaker check of sites, mostly against images of nitride alloys, passed with 9 of 10: in eight cases in GaN, AlN and diamond (four from one experiment) r²SCAN puts the solute on the observed side of the core, as its size alone would, and in GaN it picks the dislocation that gathers more Al, but not the one that gathers more Mg. Binding energies in other hosts, and the charge levels, are unchecked. In 15 repeats, a cell with 1.8 times the atoms changed r²SCAN's binding by 0.025 eV (3%) on average, and by up to 0.08 eV (20%) for a charged dopant in GaAs. In 5, a longer line changed it by 0.016 eV (1%) on average. In 29 random cases, two searches from different seeds, one twice as wide and neither with exchanges of atoms, gave main values within 0.05 eV in 25. For a vacancy and an interstitial in SiC they differed by 0.6 and 0.7 eV (19 and 66%). In 6 cases the energy at some charge differed by over 0.1 eV, so the other charges and the levels are less sure. On 67 bindings in 14 semiconductors, r²SCAN in VASP differed by 0.024 eV (2%) on average, and at most by 0.18 eV (43%), for Cu in InP. That leaves out five in which VASP ended in another spin state, and those in which it gave no value. In 58 tests of r²SCAN, PBEsol and RPBE on small cells, these settings gave forces within 0.5% of those at 600 eV with the default cores.", "doubts": ["A charged defect's binding here includes the electrostatic potential of a charged line, which depends on the distance to the other core, and in a real crystal on its screening.", "Some of these results are doubtful; see the notes after them."], "charge": {"at_the_core": 1, "in_the_perfect_crystal": -1}, "binding_energy_eV": {"r²SCAN": 1.01, "HSE06": 1.07, "dielectric-dependent r²SCAN hybrid": 0.99}, "agreement": "All find attraction. They span 0.08 eV, or 8% of their mean size.", "by_charge": {"+3": {"r²SCAN at the core": "leaves holes in a band", "r²SCAN in the perfect crystal": "not calculated"}, "+1": {"r²SCAN at the core": "4 As at 2.55–2.68 Å, 0.0 μB", "r²SCAN in the perfect crystal": "leaves holes in a band"}, "0": {"r²SCAN at the core": "4 As at 2.54–2.67 Å, 1.0 μB", "r²SCAN in the perfect crystal": "leaves holes in a band"}, "−1": {"r²SCAN at the core": "4 As at 2.63–2.69 Å, 0.0 μB", "r²SCAN in the perfect crystal": "4 As at 2.54 Å, 0.0 μB", "binding_eV": {"r²SCAN": 0.88, "HSE06": 0.88}}}, "charge_levels": {"about": "Transitions between the charges that count, in eV above the perfect crystal's valence edge, so with no shallow, hydrogen-like ones. HSE06 has only the charges that r²SCAN makes stable, or nearly so, in or near its gap, at the core or in the crystal. The core's are given only within the window in which the clean core stays neutral, as judged by the clean array's bands and by opening or forming a bond to trap two carriers, with like trials of one. Here it's narrowed by a deeper trap, which separate runs found by relaxing a guest's charged form without the guest.", "r²SCAN": {"crystal's_gap": 0.96, "in_the_perfect_crystal": "none found", "window": [0.5, 0.77], "at_the_core": {"+1/−1": 0.62}, "binding_eV_with_the_Fermi_level_at_the_window's_ends": [1.12, 0.88]}, "HSE06": {"crystal's_gap": 1.36, "in_the_perfect_crystal": "none found", "window": [0.74, 1.06], "at_the_core": {"+1/−1": 0.88}, "binding_eV_with_the_Fermi_level_at_the_window's_ends": [1.17, 0.88]}}, "by_place": {"about": "r²SCAN's binding at each unlike place that it relaxed, with the charge −1 there and in the perfect crystal.", "columns": ["x from the core's middle (Å)", "y", "the clean site's volume (% over the crystal's)", "nearest atoms", "binding (eV)"], "rows": [[-3.0, -2.4, 16.5, "4 As at 2.63–2.69 Å", 0.88], [-0.7, 1.4, 2.6, "5 As at 2.52–3.02 Å", 0.6], [-0.7, 0.7, 2.6, "4 As at 2.54–2.67 Å", 0.41], [10.6, 9.1, -0.2, "4 As at 2.53–2.54 Å", 0.02, "between the dislocations"], [3.1, -0.7, -5.8, "5 As at 2.53–3.16 Å", -0.15], [-0.6, 1.1, 2.6, "5 As at 2.67–2.83 Å", -0.33]]}, "structures_in_r²SCAN": {"about": "Of the main states. Atoms are given in Å from the guest, with z along the line, and at the core y normal to {111}. The crystal's nearest neighbours are 2.45 Å apart. A Löwdin charge depends on its basis, and suits only a comparison of the two places.", "clean_core": {"period_ang": 8.02, "in_8.02_ang_of_line": {"rings_of_3_4_5_or_7_atoms": {"5": 7, "7": 7}, "atoms_without_their_four_usual_neighbours": {"As bonded to 1 As and 2 Ga": 1, "As bonded to 1 As and 3 Ga": 5, "As bonded to 3 Ga": 1}}, "shortest_and_longest_bonds_ang": {"Ga–As": [2.4, 2.64], "As–As": [2.52, 2.53]}, "least_and_greatest_bond_angle_deg": [88, 135]}, "at_the_core": {"ang_from_the_core's_middle": 0.9, "side": "away from the extra half-plane (stretched)", "clean_site's_Voronoi_volume_percent_over_the_crystal's": 2.6, "clean_site's_neighbours": {"As": 4}, "electron's_potential_energy_at_the_clean_site_over_the_far_atoms'_eV": -0.0, "nearest_atoms": "4 As at 2.55–2.68 Å", "ang_off_its_site": 0.99, "host_atoms_that_moved_over_0.3_bonds": 3, "Lowdin_charge_e": 1.42, "moment_added_to_the_cell_muB": 0.0, "charge_correction_eV": 0.05, "atoms": ["Mg 0.00 0.00 0.00", "As 0.74 0.93 -2.25", "As -2.39 -0.87 -0.42", "As 1.89 -1.79 0.46", "As 0.70 1.53 2.08", "Ga -3.43 0.12 1.57", "Ga 0.24 -0.16 3.78", "Ga -0.83 2.76 -2.72", "As 1.94 -1.84 2.93", "Ga 3.13 1.91 1.70", "Ga -3.50 0.02 -2.44", "Ga -2.61 -3.34 -0.47", "Ga 3.04 1.83 -2.38", "Ga 0.24 -0.31 -4.28", "As -2.22 -0.79 3.60", "As 4.22 1.15 -0.35", "Ga 4.21 -1.25 -0.22"]}, "in_the_perfect_crystal": {"nearest_atoms": "4 As at 2.54 Å", "ang_off_its_site": 0.0, "host_atoms_that_moved_over_0.3_bonds": 0, "Lowdin_charge_e": 1.43, "moment_added_to_the_cell_muB": 0.0, "charge_correction_eV": 0.05, "atoms": ["Mg 0.00 0.00 0.00", "As 1.20 -0.85 2.07", "As 1.20 -0.85 -2.07", "As -2.39 -0.85 0.00", "As 0.00 2.54 0.00", "Ga 0.03 -0.02 4.01", "Ga 0.03 -0.02 -4.01", "Ga -3.49 -0.02 -1.99", "Ga -3.49 -0.02 1.99", "Ga -2.35 -3.27 0.00", "Ga -1.14 3.30 -1.99", "Ga -1.14 3.30 1.99", "Ga 2.30 3.30 0.00", "Ga 1.18 -3.27 -2.03", "Ga 3.47 -0.02 2.03", "Ga 3.47 -0.02 -2.03", "Ga 1.18 -3.27 2.03"]}}, "notes_on_the_results": {"doubts": ["With the guest replaced by Ga again, the dislocation relaxed up to 0.13 eV below the clean cell in r²SCAN. In every method such a fall is taken off the binding of each state whose core has changed in that way, which for the main one is 0.13 eV in r²SCAN, 0.16 eV in HSE06 and 0.14 eV in the dielectric-dependent r²SCAN hybrid. A state that is only about halfway there is unsure by the whole fall, and a level includes any difference between its two charges' falls."]}, "run_times": ["r²SCAN relaxation of the host alone in the dipole's cell, with a search for lower electronic states, in our DFT code (616 atoms): 56 s on one H200.", "a search of a defect's sites and shapes, with the learned potential PET-MAD, 2 runs (576 to 616 atoms): 136 to 265 s each on 16 vCPUs (AMD EPYC, Intel Xeon).", "r²SCAN relaxation of the defect in the dipole's cell, with a search for lower electronic states, in our DFT code, 31 runs (616 atoms): 54 to 309 s each on one H100.", "relaxations with a learned potential, and not DFT, 7 runs (576 to 616 atoms): 2 to 17 s each on one shared H100.", "r²SCAN relaxation of the host after the guest has left, in the dipole's cell, with a search for lower electronic states, in our DFT code, 3 runs (616 atoms): 64 to 74 s each on one H100.", "HSE06 single point of the defect in the dipole's cell, with a search for lower electronic states, in our DFT code, 2 runs (616 atoms): 142 to 147 s each on one H100.", "HSE06 single point of the host alone in the dipole's cell, with a search for lower electronic states, in our DFT code (616 atoms): 108 s on one H200.", "HSE06 single point of the host after the guest has left, in the dipole's cell, with a search for lower electronic states, in our DFT code (616 atoms): 132 s on one H100.", "r²SCAN relaxation of carriers that the clean core traps, in the dipole's cell, with a search for lower electronic states, in our DFT code, 2 runs (616 atoms): 76 to 83 s each on one H200.", "HSE06 single point of carriers that the clean core traps, in the dipole's cell, with a search for lower electronic states, in our DFT code (616 atoms): 102 s on one H200.", "r²SCAN relaxation of carriers that the clean core traps, in the dipole's cell, with a search for lower electronic states, in our DFT code, 6 runs (616 atoms): 65 to 167 s each on one H100.", "HSE06 single point of carriers that the clean core traps, in the dipole's cell, with a search for lower electronic states, in our DFT code, 2 runs (616 atoms): 119 to 142 s each on one H100.", "dielectric-dependent r²SCAN hybrid single point of the defect in the dipole's cell, with a search for lower electronic states, in our DFT code (616 atoms): 158 s on one H100.", "dielectric-dependent r²SCAN hybrid single point of the host alone in the dipole's cell, with a search for lower electronic states, in our DFT code (616 atoms): 134 s on one H200.", "dielectric-dependent r²SCAN hybrid single point of the host after the guest has left, in the dipole's cell, with a search for lower electronic states, in our DFT code (616 atoms): 156 s on one H100.", "r²SCAN relaxation of the host alone in the perfect supercell, with a search for lower electronic states, in our DFT code (576 atoms): 41 s on one H100.", "r²SCAN relaxation of the defect in the perfect supercell, with a search for lower electronic states, in our DFT code, 4 runs (576 atoms): 48 to 92 s each on one H100.", "HSE06 single point of the defect in the perfect supercell, with a search for lower electronic states, in our DFT code (576 atoms): 115 s on one H100.", "HSE06 single point of the host alone in the perfect supercell, with a search for lower electronic states, in our DFT code (576 atoms): 87 s on one H200.", "dielectric-dependent r²SCAN hybrid single point of the defect in the perfect supercell, with a search for lower electronic states, in our DFT code (576 atoms): 129 s on one H100.", "dielectric-dependent r²SCAN hybrid single point of the host alone in the perfect supercell, with a search for lower electronic states, in our DFT code (576 atoms): 114 s on one H200."]}